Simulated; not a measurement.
{"formula": "NdIrIn2", "space_group": "Cmcm", "property": "phonon-limited electrical resistivity", "method": {"name": "Harmonic phonons and their coupling to the electrons by linear response in r²SCAN, without spin–orbit coupling, and then the Boltzmann equation, whose result our own script scales to the converged plasma energy", "program": "our DFT code", "known_error": "In our tests it gave 0.35 to 1.6 times the measured resistivities of 37 compounds, and typically 0.85 times, but no crystal in those tests has 4f moments."}, "notes": ["The mesh of phonons stands for a supercell 13 Å wide. The electrons' smearing of 0.4 eV, with which the phonons were calculated, can hide a weak charge-density wave. For the sums over the Fermi surface, the phonons and their coupling were interpolated onto a much denser mesh.", "The resistivity that is given without an axis is the inverse of the conductivity's mean over directions, the mean free path is a mean too, and the plasma energy a root mean square.", "The 4f moments of Nd, which would scatter the carriers too, are left out. Spin–orbit coupling is left out, which may matter with Ir.", "In our tests on 20 superconductors, λ in r²SCAN was typically 1.5 times the value inferred from experiment.", "The remaining notes are on the crystal's structure and ground state.", "Nd is calculated as trivalent, with its 4f electrons held in the core, so their moment and levels are left out. Its PAW file is pslibrary's, regenerated with an added f projector that was set by agreement with VASP.", "The ground state's values with spin–orbit coupling are our DFT code's without it, plus the changes that VASP finds in r²SCAN, since our DFT code can't add it with our PAW files that hold 4f electrons in the core."], "caution": "Some of these results are doubtful; see the notes after them.", "values": {"resistivity_300K_microohm_cm": 40, "resistivity_by_axis_300K_microohm_cm": {"a": 38, "b": 52, "c": 35}, "resistivity_rise_300K_percent_per_K": 0.34, "resistivity_77K_microohm_cm": 8.5, "resistivity_of_8nm_wire_along_best_of_three_axes_300K_microohm_cm": 49, "current_weighted_mean_free_path_300K_nm": 4.3, "drude_lifetime_300K_fs": 7.6, "electronic_thermal_conductivity_by_wiedemann_franz_300K_W_per_m_K": 18, "plasma_energy_eV": 4.0, "plasma_energy_by_axis_eV": {"a": 4.0, "b": 3.6, "c": 4.3}, "root_mean_square_fermi_speed_1e6_m_per_s": 0.48, "states_of_both_spins_at_fermi_level_per_eV_per_atom": 0.6, "electron_phonon_coupling_lambda": 0.53, "transport_electron_phonon_coupling": 0.54, "phonon_energy_below_which_half_of_the_transport_coupling_lies_meV": 9.3, "phonon_energy_below_which_half_of_the_resistivity_at_77K_lies_meV": 8.9}, "structure": {"cell": {"a": 4.402, "b": 10.41, "c": 7.951}, "sites": [["Nd", "4c", 0, 0.0694, 0.25], ["Ir", "4c", 0, 0.7817, 0.25], ["In", "8f", 0, 0.3539, 0.0517]], "relaxed_in": "r²SCAN", "starting_structure": "a calculated one from the Materials Project"}, "ground_state": {"method": "r²SCAN", "program": "our DFT code", "energy_above_hull_meV_per_atom": 0, "magnetic_order_without_4f_moments": "none"}, "notes_on_the_results": {"notes": ["In μΩ cm, the resistivity is 1207 times the transport coupling, λ_tr, over the square of the plasma energy in eV, times 0.98 for how fully 300 K excites the phonons, and times 1.00 for the rest: the current favours the states that scatter least, and the bands change within kT of the Fermi level. The rise with temperature and the value at 77 K are by Ziman's formula, which at 77 K lay 10 to 80% above the full Boltzmann equation in our tests.", "The wire is a square one along c, the best of three directions at right angles, whose walls scatter every electron diffusely. Wires in other directions may differ: in our two tests on cubic metals, they gave up to 7% more in NiAl, and about twice as much in ReO₃.", "The mean free path isn't scaled to the converged plasma energy, and its convergence with the mesh for the Fermi surface wasn't checked. With an eighth of the points on the mesh for the Fermi surface, the resistivity comes out within 1%, and the wire's differs by under 1%. The full mesh's density of states is within 3% of the converged one. The phonons' own mesh wasn't refined. At q = (0, 0, 0.5), q = (0, 1, 0.5) and q = (0.5, 0.5, 0) in the reciprocal axes of the cell that is given, where a distortion would double the primitive cell, the phonons are merely interpolated, so an instability there could be missed."]}, "run_times": {"this_property": ["Our DFT code, r²SCAN single point, 2 runs (8 atoms): 10 s (75 k-points) and 46 s (540 k-points) on 4 vCPUs (Intel Xeon).", "Our DFT code, r²SCAN relaxation (8 atoms, 240 k-points, 2 steps): 11 s on 16 vCPUs (Intel Xeon).", "Our DFT code, r²SCAN DFPT electron–phonon coupling with its ground state, Boltzmann resistivity and Eliashberg equations (8 atoms, 324 k-points, 12-point q-mesh, 6,144-point fine k- and q-mesh): 80 min on 60 vCPUs (Intel Xeon).", "Together these used 80 vCPU-hours."]}}